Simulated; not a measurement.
{"formula": "In7Cl9", "space_group": "Pa-3", "property": "band gap", "method": {"name": "HSE06, without phonons or spin–orbit coupling, but for the values that name the coupling", "program": "dft", "known_error": "In our tests on 31 oxides and halides of Zn, Cd, Ga, In, Ge, Sn or Sb, HSE06's gap was nearly always narrower than the measured one, by 0.55 eV on average."}, "structure": {"cell": {"a": 12.049}, "sites": [["In", "4a", 0, 0, 0], ["In", "24d", 0.0712, 0.1737, 0.6817], ["Cl", "4b", 0.5, 0.5, 0.5], ["Cl", "8c", 0.3332, 0.3332, 0.3332], ["Cl", "24d", 0.0457, 0.5515, 0.3016]], "relaxed_in": "r²SCAN+rVV10", "starting_structure": "a calculated one from the Materials Project"}, "values": {"band_gap_eV": 2.71, "gap_type": "direct", "valence_top_at": "Γ", "conduction_bottom_at": "Γ", "least_direct_gap_eV": 2.71, "band_gap_with_spin_orbit_eV": 2.7}, "ground_state": {"method": "r²SCAN+rVV10", "program": "dft", "energy_above_hull_meV_per_atom": 0, "band_gap_eV": 2.19, "magnetic_order": "none"}, "notes_on_the_results": {"notes": ["The gap with spin–orbit coupling is HSE06's, less the 0.01 eV that the coupling takes from the gap in r²SCAN on this structure."]}, "run_times": {"this_property": ["HSE06 single point (64 atoms, 4 k-points): 34 s on 32 vCPUs (AMD EPYC).", "r²SCAN single point, 2 runs (64 atoms): 20 s (3×3×3 k-mesh) and 23 s (2×2×2 k-mesh) on 4 vCPUs (AMD EPYC 9R45).", "r²SCAN single point with band energies, 2 runs (64 atoms, 2×2×2 k-mesh): 39 s (bands at 6 k-points) and 41 s (bands at 2 k-points) on 4 vCPUs.", "r²SCAN+SOC single point with band energies (64 atoms, 2×2×2 k-mesh, with a search for the band edges over many further k-points): 2.7 min on 16 vCPUs (Intel Xeon).", "Together these used 70 vCPU-minutes.", "Of these, the runs added for a study of the band edges with spin–orbit coupling (methods run: r²SCAN, r²SCAN+SOC) used 52 vCPU-minutes.", "A calculation may also rest on runs that weren't added for it."]}}